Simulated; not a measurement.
{"material": "amorphous Y₉₃Hf₇ oxide", "nominal_atomic_percent": {"Hf": 2.76, "O": 60.55, "Y": 36.69}, "how_its_cells_were_made": "The learned potential PET-MAD-S 1.6 cooled 6 melts of about 99 atoms (starting temperature 3400 to 4300 K) at 88 to 730 K/ps, with its pressure corrected to DFT's, to 45% of their starting temperature, and then to 300 K in a few ps. VASP, in r²SCAN+rVV10 without spin, then relaxed each glass's atoms and volume at 0 K. Springs kept the hot anions from pairing. So fast a quench leaves more disorder than a real glass has, and the composition may really crystallise or unmix.", "cell": "Number 1 of 6. One cell's values scatter about the glass's.", "atoms_in_the_cell": {"Hf": 3, "O": 60, "Y": 36}, "structure": {"method": "A learned potential's quench, last relaxed in r²SCAN+rVV10 by our DFT code.", "cubic_cell_side_angstrom": 11.236, "positions_angstrom": {"Hf": [[7.74, 7.4, 4.93], [8.88, 1.71, 10.03], [9.35, 2.2, 4.09]], "O": [[10.53, 9.87, 3.66], [5.97, 6.91, 8.73], [2.78, 3.84, 2.67], [8.81, 6.11, 9.47], [4.48, 0.86, 10.37], [5.46, 0.84, 1.65], [9.07, 6.11, 1.09], [10.15, 0.62, 8.83], [9.98, 9.19, 0.51], [7.4, 11.0, 6.6], [10.43, 3.95, 4.61], [7.5, 9.14, 3.73], [2.65, 3.68, 11.01], [2.65, 9.14, 9.79], [4.68, 4.71, 5.29], [8.53, 9.01, 9.08], [0.3, 4.91, 1.03], [7.63, 5.62, 6.06], [8.68, 8.48, 6.42], [0.07, 9.12, 7.04], [0.33, 7.68, 9.61], [1.75, 0.42, 9.92], [3.06, 6.63, 0.57], [3.96, 7.26, 3.32], [7.18, 0.96, 9.3], [10.69, 2.46, 10.9], [5.83, 7.91, 5.97], [4.89, 10.07, 3.8], [9.53, 7.02, 4.11], [1.01, 6.65, 3.38], [5.45, 4.24, 10.76], [11.14, 1.88, 3.02], [10.96, 6.14, 6.76], [8.12, 2.81, 5.64], [8.49, 3.26, 8.53], [1.37, 9.93, 1.26], [10.31, 0.96, 5.46], [5.55, 3.91, 7.85], [2.42, 1.14, 1.94], [8.02, 3.5, 11.2], [2.8, 6.85, 6.14], [6.8, 6.31, 3.4], [0.34, 4.56, 9.31], [5.64, 3.71, 2.4], [0.03, 3.1, 7.13], [2.95, 6.26, 8.79], [4.24, 9.14, 0.97], [5.42, 9.64, 9.38], [8.36, 3.66, 2.9], [2.6, 2.99, 8.09], [6.11, 6.86, 0.53], [5.6, 1.98, 4.85], [2.63, 1.34, 4.78], [4.76, 1.3, 7.64], [3.34, 9.55, 7.04], [1.91, 9.21, 4.08], [8.34, 0.66, 0.45], [7.22, 9.34, 0.95], [8.11, 0.83, 3.23], [2.15, 4.05, 5.6]], "Y": [[8.94, 10.16, 2.17], [0.69, 2.21, 9.05], [3.66, 10.92, 8.64], [7.16, 5.25, 1.5], [4.49, 7.78, 10.36], [6.57, 11.09, 4.53], [9.89, 4.63, 10.77], [0.0, 8.17, 4.84], [8.4, 7.9, 11.01], [5.79, 8.36, 2.38], [1.51, 5.9, 10.51], [4.11, 1.94, 3.08], [2.83, 5.54, 4.23], [3.9, 2.7, 6.21], [1.15, 2.86, 1.3], [6.34, 10.95, 10.93], [9.89, 7.51, 8.08], [1.95, 8.16, 7.9], [6.63, 4.19, 4.54], [4.87, 6.1, 7.01], [1.09, 11.07, 3.29], [3.81, 8.78, 5.1], [9.67, 10.7, 6.93], [3.19, 11.01, 0.5], [6.93, 4.88, 9.3], [4.22, 2.86, 9.54], [0.8, 2.46, 5.2], [7.19, 2.15, 1.64], [6.78, 8.98, 7.77], [4.05, 4.76, 1.09], [9.48, 4.32, 6.68], [0.4, 9.8, 10.49], [2.32, 8.09, 2.11], [1.47, 4.93, 7.41], [6.87, 1.86, 7.35], [10.37, 5.47, 2.91]]}}, "density": {"method": "The volume that VASP's r²SCAN+rVV10 gave after the learned potential's quench.", "known_error": "It was 4% from the measured density (root mean square) in 45 oxide glasses and dense films.", "g_per_cm3": 5.5}, "thermal_conductivity": {"method": "Calculated by the harmonic theory of Allen and Feldman, in r²SCAN+rVV10 without spin, by our plane-wave PAW DFT code. That relaxed the cell's atoms again at its volume, to 0.003 eV/Å, and found its force constants by perturbation theory, at 500 eV and Γ. They were interpolated to 4×4×4 wavevectors, with the long-ranged forces of the Born charges. A mode's diffusivity sums its couplings to the others by the heat flux, and we gave that sum's delta function a Gaussian's standard deviation of 1 meV, which is four spacings of the lower half of the modes. The modes have Bose–Einstein statistics, and the structure is frozen at every temperature. Anharmonicity, the long free paths of sound waves, any electrons' heat and a film's interfaces are left out.", "known_error": "It usually reads low, and it failed its check on films. For about 55 bulk oxide glasses at room temperature, it gave a median 0.8 of the measured value, and 0.65 to 1.1 for eight in ten. About a quarter of those were measured as diffusivities, which we multiplied by our own heat capacities. For 19 oxide and nitride films the median was 0.8 too, but that range was 0.5 to 1.6, and it predicted the changes between one laboratory's films no better than assuming none. In–Zn and In–Ga–Zn oxides read 0.45 to 0.75, and no oxide of Hf or Zr could be checked. Other temperatures are nearly unchecked, and the cold values can be much lower still, as Si₃N₄'s was at 100 K.", "at_300_k_w_per_m_k": 0.914, "along_x_y_and_z_at_300_k_w_per_m_k": [0.959, 0.856, 0.928], "by_temperature_w_per_m_k": {"100 K": 0.5, "150 K": 0.678, "200 K": 0.792, "250 K": 0.866, "300 K": 0.914, "400 K": 0.971, "500 K": 1.0, "600 K": 1.02}}, "dielectric_response": {"method": "Perturbation theory in r²SCAN+rVV10 by our DFT code, on a shifted 2×2×2 mesh, with the ions' part from the harmonic modes at Γ. One soft mode can dominate that part in a cell.", "known_error": "These weren't themselves checked against measurements. In 356 oxide cells both constants were a median 2% above those of a method in VASP, whose static constant erred by about 25% against measured oxides. That one was 1.6 to 1.8 times too high for five of nine films with much La or Zr, and only 0.4 to 0.6 of the four highest measured constants, those of Nb₂O₅, SrTa₂O₆, LaLuO₃ and a bismuth borate.", "electronic_dielectric_constant": 3.97, "static_dielectric_constant": 18.5, "mean_born_charges_e": {"Hf": 4.86, "O": -2.46, "Y": 3.7}}, "notes_on_the_results": {"remarks": ["4 of the 6 melts showed Bragg peaks at first, and ended amorphous only when cooled again, faster."]}, "run_times": ["r²SCAN+rVV10 relaxation, perturbation theory with a field and Allen–Feldman sums in our DFT code (99 atoms): 737 s on 16 vCPUs (AMD EPYC)."]}